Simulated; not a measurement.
{"formula": "BiMgO3", "space_group": "P2_1/c", "property": "Seebeck coefficient against doping and temperature", "of": {"carriers": "electrons"}, "method": {"name": "Boltzmann equation at a constant relaxation time, on HSE06's bands with spin–orbit coupling, as our own script fitted them to its levels and r²SCAN's", "program": "The DFT code and BoltzTraP2 26.3.1", "known_error": "In our only tests with gaps over 1 eV in r²SCAN, on three oxides and TiCoSb, whose gaps reach 2.2 eV, it fell short of all 14 measured coefficients, typically by a third. Our checks add no k-points between the lines that a note describes, so a value can occasionally be off by several times what they show, above all where many bands cross near an edge, as in a supercell."}, "notes": ["Each mass is that of one parabolic band with as many electrons and the same conductivity or Seebeck coefficient.", "The values without an axis are for grains of all orientations side by side. In so low a symmetry the axes are the conductivity's principal ones, which are found anew at each doping and temperature.", "While one sign of carrier conducts, the coefficient depends on how the relaxation time changes with energy, and not on its length. The second set of values has scattering in proportion to the density of states, which in doped crystals missed measurements by more, nearly always falling short, and sometimes had the wrong sign.", "Doping only moves the Fermi level in the static crystal's bands, which is crude at 10²¹ per cm³. Phonon drag and polarons are left out, and whether the crystal can be so doped or so heated isn't calculated.", "The remaining notes are on the crystal's structure and ground state.", "The gap in r²SCAN is typically 20 to 30% too narrow, by our tests.", "With spin–orbit coupling a gap in r²SCAN is usually too narrow, so it needn't be nearer the real one than the gap without."], "structure": {"cell": {"a": 5.603, "b": 5.657, "c": 9.811, "beta": 124.61}, "sites": [["Bi", "2a", 0, 0, 0], ["Bi", "2d", 0.5, 0, 0.5], ["Mg", "4e", 0.242, 0.0213, 0.7196], ["O", "4e", 0.1278, 0.1422, 0.4613], ["O", "4e", 0.2436, 0.6895, 0.3902], ["O", "4e", 0.4135, 0.1346, 0.2716]], "relaxed_in": "r²SCAN", "starting_structure": "a guess, made by putting other elements into another crystal's structure, and relaxing or resizing it with learned potentials"}, "values": {"net_doping_per_cm3": [1e+18, 1e+19, 1e+20, 1e+21], "seebeck_coefficient_microvolt_per_K": {"300 K": [-479, -284, -123, -73], "600 K": [-614, -418, -240, -128], "900 K": [-708, -511, -321, -166]}, "seebeck_coefficient_with_scattering_by_density_of_states_microvolt_per_K": {"300 K": [-422, -228, -62, 4], "600 K": [-514, -317, -132, -23], "900 K": [-587, -389, -198, -64]}, "seebeck_coefficient_by_axis_microvolt_per_K": {"best conducting": {"300 K": [-479, -285, -126, -77], "600 K": [-622, -426, -248, -131], "900 K": [-716, -518, -328, -168]}, "second": {"300 K": [-481, -287, -124, -78], "600 K": [-617, -421, -243, -134], "900 K": [-715, -518, -328, -173]}, "third": {"300 K": [-472, -277, -110, -26], "600 K": [-577, -380, -195, -61], "900 K": [-645, -447, -255, -93]}}, "conductivity_over_relaxation_time_1e18_per_ohm_m_s": {"300 K": [0.033, 0.33, 3.0, 22], "600 K": [0.028, 0.27, 2.6, 20], "900 K": [0.023, 0.23, 2.2, 19]}, "conductivity_over_relaxation_time_by_axis_1e18_per_ohm_m_s": {"best conducting": {"300 K": [0.045, 0.45, 4.1, 34], "600 K": [0.039, 0.39, 3.7, 31], "900 K": [0.033, 0.33, 3.3, 29]}, "second": {"300 K": [0.039, 0.39, 3.6, 27], "600 K": [0.033, 0.33, 3.2, 26], "900 K": [0.028, 0.28, 2.7, 24]}, "third": {"300 K": [0.015, 0.15, 1.3, 5.0], "600 K": [0.011, 0.11, 0.93, 4.4], "900 K": [0.0069, 0.069, 0.63, 3.6]}}, "fermi_level_above_the_conduction_band_bottom_eV": {"300 K": [-0.08, -0.02, 0.07, 0.24], "600 K": [-0.22, -0.1, 0.03, 0.21], "900 K": [-0.41, -0.23, -0.05, 0.18]}, "conductivity_mass_in_electron_masses": {"300 K": [0.85, 0.86, 0.94, 1.3], "600 K": [1.0, 1.0, 1.1, 1.4], "900 K": [1.2, 1.2, 1.3, 1.5]}, "seebeck_mass_in_electron_masses": {"300 K": [0.89, 0.9, 1.0, 2.5], "600 K": [1.3, 1.3, 1.4, 2.4], "900 K": [1.8, 1.8, 1.9, 2.4]}, "highest_power_factor_over_relaxation_time_1e10_W_per_m_K2_s": {"300 K": 12, "600 K": 33, "900 K": 51}, "doping_at_that_power_factor_per_cm3": {"300 K": 1e+21, "600 K": 1e+21, "900 K": 1e+21}, "seebeck_coefficient_at_that_power_factor_microvolt_per_K": {"300 K": -73, "600 K": -128, "900 K": -166}, "with_a_coefficient_of_at_least_100_microvolt_per_K": {"highest_power_factor_over_relaxation_time_1e10_W_per_m_K2_s": {"300 K": 5.0}, "doping_at_that_power_factor_per_cm3": {"300 K": 2e+20}, "seebeck_coefficient_at_that_power_factor_microvolt_per_K": {"300 K": -100}}, "gap_of_these_bands_eV": 2.19}, "ground_state": {"method": "r²SCAN", "program": "dft", "energy_above_hull_meV_per_atom": 117, "magnetic_order": "none"}, "notes_on_the_results": {"notes": ["The bands are r²SCAN's, corrected by a fit to HSE06's own levels at 38 k-points. Near the edges the fit misses a point that is left out of it by about 3 meV, on average.", "The bands have a gap of 2.19 eV, against a gap of 1.55 eV in r²SCAN with spin–orbit coupling.", "Within 0.3 eV of their bottom, the conduction bands have minima at the zone-boundary point k = (0, 0.5, 0.5) (one valley), at the zone-boundary point k = (0, 0.5, 0.5) (one valley, 0.15 eV higher) and at the zone-boundary point k = (0.5, 0, 0) (one valley, 0.23 eV higher). Here k is in the reciprocal axes of the conventional cell. Valleys with a barrier of under 15 meV between them count as one. Where two bands cross, the interpolation can make the crossing look like a valley.", "The sums count the calculated bands' states within 1.2 eV of the band edges, with BoltzTraP2's limit on the Fermi function's argument (fd._FD_XMAX) set to 60. For the second set, our script finds the mean squared velocity at each energy in bins of 0.005 meV, on up to eight randomly shifted k-meshes.", "BoltzTraP2 interpolated the bands from 885 k-points that symmetry leaves distinct, and misses further points near the edges by about 1 meV. The crystal's lattice planes lie up to 8.1 Å apart, so each k-point near a band edge was put on a line of 12 across the zone, at right angles to those planes. As a check, the sums were repeated with lines of half as many, and with a Fourier series that is smoother from one line to the next, each time with other random shifts. That changes the given tables of Seebeck coefficients and conductivities by 1% or less, with a coefficient's size taken as at least 86 μV/K and at most 500.", "The highest power factor is sought among the dopings of 10¹⁷ to 10²¹ per cm³ that give the coefficient the carriers' own sign, and leave the Fermi level within 0.5 eV of the gap. At 300, 600 and 900 K it is still rising at one of those limits. At 300 K its coefficient is under 100 μV/K in size, so the carriers' own conduction of heat would leave a poor thermoelectric.", "The remaining notes are on the crystal's structure and ground state.", "Another structure of this formula, one built by analogy with a form of BaBiO₃, in space group R-3, lies 18 meV per atom below the crystal."]}, "run_times": {"this_property": ["r²SCAN+SOC single point with band energies, 9 runs (20 atoms, 36 k-points): from 11 s (bands at 8 k-points) to 47 s (bands at 89 k-points) on 16 vCPUs (AMD EPYC), summing to 4.4 min.", "Gaussian-process model of a hybrid's correction to the bands, 3 runs: 1 s each on 4 vCPUs (Intel Xeon), summing to 3 s.", "HSE06+SOC single point with band energies, 3 runs (20 atoms, 18 k-points, light settings): from 53 s to 83 s (both of those: bands at 9 k-points) on 32 vCPUs (AMD EPYC), summing to 3.5 min.", "r²SCAN+SOC single point with band energies, 6 runs (20 atoms, 36 k-points): from 46 s to 3.1 min (both of those: bands at 86 k-points) on 16 vCPUs (Intel Xeon), summing to 7.8 min.", "BoltzTraP2, band interpolation and Boltzmann transport, 3 runs (20 atoms, 4 bands): from 9 s (552 irreducible k-points) to 11 s (885 irreducible k-points) on 4 vCPUs (AMD EPYC), summing to 30 s.", "BoltzTraP2, band interpolation and search for valleys (20 atoms, 4 bands, 379 irreducible k-points): 4 s on 4 vCPUs (AMD EPYC).", "Together these used 5.1 vCPU-hours."]}}